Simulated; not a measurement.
{"formula": "La6CoPtIn2", "space_group": "P-1", "property": "orbital make-up of the electronic states", "method": {"name": "r²SCAN, with Löwdin's projections of the states", "program": "our DFT code", "known_error": "In our tests on 61 crystals, our DFT code and VASP agreed within 0.05 eV on a centre and 1 point on a share nine times in ten, but another choice of orbitals often changes a share by 10 to 60% of itself, and typically moves a centre by 0.1 eV, or by 0.3 for an early metal's d and 0.7 for a metal's p."}, "notes": ["Our DFT code projects the states on free atoms' orbitals, made orthogonal by Löwdin's method, and our own script averages over energy, so counts and shares are approximate.", "A shell's centre is the mean energy of the middle 80% of its filled states, over all its element's atoms, and its marks are the means around their 10% and 90% points. Its count includes its share of the bonds, so a formally empty shell has one too.", "Energies are from the Fermi level, and states are counted down to −12 eV, or −17 for La 5d, In 5s and In 5p. A shell may have gaps between its marks, so its centre is a mean and needn't be a level. Weight in a distant band can pull a mark far out, and the centre too.", "Densities of states are of both spins, and are converged to about 5%, except beside narrow peaks and in dips. Those at the Fermi level are averaged over about 0.1 eV, so beside a steep edge they take in its tail.", "The rest of the states lies in shells that aren't named, such as most elements' outer s, or in no orbital, as between the atoms. Most metals' empty p shells aren't projected on, so their neighbours' counts and shares take in part of that weight.", "The d shell of La is wide enough to take in part of the neighbours' states, so its weight in the filled states and at the Fermi level can be too high.", "The f shell of La is empty in the free atom, so its count is mixed in from other states, and its weight in the filled states and at the Fermi level depends much on the projection.", "These states are calculated without spin–orbit coupling, which would split In 5p and Pt 5d.", "The remaining notes are on the crystal's structure and ground state.", "r²SCAN puts the magnetic metals Cr, Fe and Co too low in energy beside many of their compounds, so one that has been made can seem unstable, most of all where that element is among its competing phases."], "caution": "The crystal's structure or ground state is in some doubt; see the notes after the results.", "values": {"filled_shells": {"La 5d": {"electrons_per_atom": 2.1, "centre_eV": -1.74, "lower_mark_eV": -4.4, "upper_mark_eV": -0.3}, "La 4f": {"electrons_per_atom": 0.2, "centre_eV": -1.55, "lower_mark_eV": -4.0, "upper_mark_eV": -0.2}, "Co 3d": {"electrons_per_atom": 7.9, "centre_eV": -2.11, "lower_mark_eV": -2.6, "upper_mark_eV": -1.4}, "Pt 5d": {"electrons_per_atom": 8.8, "centre_eV": -4.21, "lower_mark_eV": -4.4, "upper_mark_eV": -3.7}, "In 5s": {"electrons_per_atom": 1.3, "centre_eV": -4.99, "lower_mark_eV": -5.3, "upper_mark_eV": -4.2}, "In 5p": {"electrons_per_atom": 2.4, "centre_eV": -0.91, "lower_mark_eV": -1.8, "upper_mark_eV": -0.2}}, "states_at_the_fermi_level_per_eV_per_atom": 0.74, "mean_states_per_eV_per_atom_in_ranges_from_the_fermi_level": {"−1.5 to 0 eV": 0.91, "−0.3 to 0 eV": 0.82, "0 to 0.3 eV": 0.78, "0 to 1.5 eV": 1.13}, "shares_at_the_fermi_level_percent": {"La 5d": 58, "In 5p": 20, "La 4f": 8, "Co 3d": 3, "Pt 5d": 1, "the rest": 10}, "states_at_the_fermi_level_per_eV_per_atom_of_its_element": {"La 5d": 0.71, "La 4f": 0.094, "Co 3d": 0.21, "Pt 5d": 0.066, "In 5s": 0.013, "In 5p": 0.73}}, "structure": {"cell": {"a": 7.531, "b": 7.665, "c": 7.847, "alpha": 121.5, "beta": 116.82, "gamma": 90.16}, "sites": [["La", "2i", 0.1696, 0.6932, 0.9052], ["La", "2i", 0.2543, 0.1702, 0.5012], ["La", "2i", 0.297, 0.2495, 0.078], ["Co", "1a", 0, 0, 0], ["Pt", "1e", 0.5, 0.5, 0], ["In", "2i", 0.2602, 0.745, 0.5177]], "relaxed_in": "r²SCAN", "starting_structure": "a calculated one from the Alexandria database"}, "ground_state": {"method": "r²SCAN", "program": "our DFT code", "energy_above_hull_meV_per_atom": 98, "magnetic_order": "none"}, "notes_on_the_results": {"notes": ["Within 1.5 eV of the Fermi level the density of states, per eV and atom and averaged over about 0.1 eV, is highest (1.65) at +1.35 eV. Within 1.5 eV of the Fermi level it is lowest (0.54) at −1.05 eV.", "The remaining notes are on the crystal's structure and ground state.", "The crystal's relaxation moved far from the starting structure."]}, "run_times": {"this_property": ["Our DFT code, r²SCAN single point with density of states (10 atoms, 6×6×6 k-mesh, 1,320-point k-mesh for the density of states): 3.8 min on 16 vCPUs (Intel Xeon)."]}}